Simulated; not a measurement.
{"material": "amorphous SiO₂/largely crystalline HfO₂ with an oxide layer of 75% Dy and 25% Ge", "family": "dipole layers between amorphous silica and largely crystalline hafnia", "design": {"dopant": "Ge", "codopant": "Dy", "share": 75}, "added_cations_1e14_per_cm2": {"Dy": 5.44, "Ge": 1.81}, "method": "Learned potentials made this structure. NEP89 quenched the two films, and PET-MAD relaxed them, and then, with every mass set to 25 u, melted the middle of the stack at 5000 K, held it at 3200 K for 4.5 ps, cooled it to 1400 K in 9 ps and then to 100 K, and relaxed it. r²SCAN in our DFT code at 500 eV (PAW, Γ point, dipole correction) then relaxed it for up to 12 steps, towards 0.12 eV/Å. Atoms tagged 0 stayed where the potentials put them, and those tagged 2 moved as one body. The undoped stacks' and crystalline oxides' values were calculated beforehand in our DFT code, with the same PAW files. A threshold shift is the vacuum step of a blank, which is the same stack with a layer of HfO₂, less this stack's. The learned potential is poor for open 4f shells, so it melted Y in place of Dy, and only the DFT relaxation tells the two apart. There Dy is trivalent, with its 4f electrons held in the core, so their levels are left out of the gap.", "check_against_measurements": "This method missed its check: for six elements, differences between mean shifts were 0.32 V off, where 0.25 was allowed and predicting no change gives 0.44. That supports a large change's direction, and not its size. The other quantities are unchecked. Measured with Dy alone, in other stacks: about −0.25 V from a 1 nm cap, of which an unknown share reached the interface (Van Elshocht et al., Journal of Vacuum Science and Technology B 27, 209, 2009). No measured shift was compared for Ge.", "limits": "There is no silicon channel, gate metal or fixed charge, and the layer was put at the interface by hand. The potentials have no explicit long-range electrostatics. PET-MAD's energies favour large dipoles more than r²SCAN's do, so it probably exaggerates differences between layers. The slab's free faces can set its gap. The melt's height is fixed by an assumed volume for each oxide, which the added thickness mostly repeats.", "note": "This is one small glass. Its step scatters from glass to glass by 0.6 to 1.2 V, depending on the layer, so only the mean of many is a prediction. A state's shares are as our DFT code divides it among the atoms, and another division would give other shares.", "caution": "Some of these results are doubtful; see the notes after them.", "zero_of_the_shifts": "The blank only adds HfO₂ to HfO₂, which should shift nothing, yet its vacuum step lies 0.26 ± 0.05 V from that of the stack with no layer, for an unknown cause. So the zero of these shifts is unsure by about that much, and those from the blank were mostly more negative than the measured ones.", "threshold_shift_of_all_cells_V": {"mean": -0.312, "standard_error": 0.073, "cells": 125, "mean_from_the_stack_with_no_layer": -0.043}, "r2SCAN": {"vacuum_step_hafnia_less_silica_eV": -0.693, "slab_gap_eV": 3.827, "highest_filled_state_shares": {"Si": 0.0, "O": 0.95, "Hf": 0.05, "Ge": 0.0, "Dy": 0.0}, "lowest_empty_state_shares": {"Si": 0.02, "O": 0.57, "Hf": 0.05, "Ge": 0.04, "Dy": 0.31}, "threshold_shift_V": -0.712, "largest_force_left_eV_per_angstrom": 0.105, "dopants": {"Dy": {"effective_coordination_number": 4.67, "oxygen_bond_angstrom": 2.242, "share_of_its_oxygens_on_Si": 0.48, "share_of_its_oxygens_on_Hf": 0.38}, "Ge": {"effective_coordination_number": 3.9, "oxygen_bond_angstrom": 1.753, "share_of_its_oxygens_on_Si": 0.29, "share_of_its_oxygens_on_Hf": 0.29}}, "Si_O_Si_bridges": 43, "oxygens_on_one_Si": 10, "O_O_bonds": 0}, "structure_from_the_learned_potentials": {"cell_angstrom": [10.5, 10.5, 29.0], "elements": "Si O Si O O Si Si O Si O O O O Si O Si O O O O Si O Si O O Si Si Si O O O O Si O O Si O O O Si O O O Si O Si O O O O O O O Si Si O O O O O O O Si Si Si O Si O O Si O O O Hf O O O Hf Hf O Hf O O O O O O O O O O Hf O O O Hf O O O Hf O O O O O Hf O O O Hf O Hf O Hf Hf O Hf O O O O O Hf Hf O Hf Hf O O O Hf O Hf Hf O O Hf O O O Hf O Hf Hf O Ge Dy Ge O O O O Dy O O O O Dy O Dy Dy O O Dy O", "tags": "000011000110111111111010000111101010110101001101010011001110000000001100122111212212122122211111112122112221221221221211122211112212211221222111111111111111111111111", "positions_angstrom": [[4.75, 7.036, 8.572], [2.42, 5.132, 5.826], [0.911, 1.338, 6.091], [9.968, 1.146, 5.322], [8.508, 10.192, 11.825], [7.189, 5.518, 9.22], [4.015, 5.354, 6.204], [6.361, 6.863, 8.782], [9.177, 10.267, 5.755], [10.13, 7.425, 9.639], [4.359, 2.55, 11.492], [8.077, 5.046, 7.924], [2.581, 3.591, 13.209], [3.592, 1.283, 10.611], [6.26, 4.429, 9.933], [10.377, 6.732, 13.369], [4.194, 5.883, 12.395], [10.487, 6.034, 11.927], [4.414, 1.046, 9.26], [1.687, 9.012, 9.584], [1.65, 4.859, 9.237], [4.184, 5.686, 7.812], [2.04, 9.309, 11.153], [8.884, 2.545, 8.036], [4.571, 6.675, 5.415], [6.017, 2.934, 6.178], [1.333, 4.062, 6.419], [8.203, 0.96, 10.788], [9.835, 8.231, 13.147], [4.391, 7.832, 14.667], [3.295, 10.339, 11.246], [9.097, 10.41, 7.395], [2.795, 3.363, 11.642], [2.568, 8.235, 5.435], [2.163, 2.079, 10.79], [8.727, 3.839, 7.063], [0.752, 9.963, 11.884], [6.953, 0.898, 9.74], [7.56, 3.459, 5.974], [9.845, 6.031, 10.433], [10.188, 4.301, 6.426], [6.471, 5.704, 14.319], [1.618, 2.688, 5.585], [0.97, 7.788, 8.787], [1.854, 6.423, 8.826], [9.863, 9.779, 12.683], [4.386, 8.223, 7.511], [7.821, 2.15, 11.81], [6.209, 0.022, 7.43], [9.557, 0.92, 9.868], [0.701, 8.116, 7.253], [10.209, 9.089, 5.234], [2.584, 4.551, 10.543], [4.068, 7.31, 11.646], [6.171, 10.5, 5.8], [0.667, 1.459, 7.69], [8.248, 5.853, 10.464], [5.152, 8.369, 12.226], [4.168, 7.279, 10.036], [5.818, 1.536, 5.339], [7.659, 10.104, 5.225], [1.819, 3.884, 7.941], [4.148, 8.184, 5.889], [5.887, 1.155, 8.54], [1.2, 8.951, 5.949], [4.926, 4.071, 5.786], [9.696, 1.158, 8.281], [5.078, 9.391, 5.299], [0.081, 4.783, 9.697], [5.411, 8.755, 13.809], [1.77, 10.483, 5.96], [5.759, 2.565, 7.749], [4.074, 7.772, 19.946], [4.225, 2.502, 23.351], [0.225, 9.506, 21.763], [6.6, 6.045, 18.189], [4.082, 4.197, 19.677], [5.198, 9.539, 19.616], [6.891, 7.752, 22.248], [8.347, 7.47, 16.281], [4.228, 6.001, 23.35], [3.082, 0.753, 23.773], [9.27, 0.711, 19.833], [5.524, 7.751, 23.72], [1.173, 6.212, 17.975], [0.227, 6.004, 21.762], [5.475, 9.505, 21.764], [9.293, 7.717, 19.745], [0.272, 4.252, 23.717], [8.001, 2.502, 21.959], [8.003, 6.003, 21.957], [2.548, 4.281, 18.3], [6.59, 7.771, 20.088], [5.504, 10.354, 14.043], [6.573, 4.241, 20.097], [5.195, 6.016, 19.62], [9.724, 0.137, 14.041], [1.339, 0.636, 20.042], [8.331, 4.253, 23.77], [10.431, 5.966, 19.665], [5.472, 2.504, 21.764], [3.083, 7.753, 23.772], [9.03, 2.525, 18.126], [1.349, 7.774, 20.106], [0.222, 2.501, 21.76], [9.477, 2.501, 23.347], [3.081, 4.253, 23.775], [1.733, 0.934, 16.237], [5.523, 4.251, 23.72], [9.479, 9.502, 23.351], [6.493, 2.463, 18.114], [9.476, 6.001, 23.348], [0.275, 0.754, 23.72], [7.812, 4.188, 18.426], [1.64, 4.253, 22.247], [2.753, 9.503, 21.96], [2.487, 0.763, 18.275], [5.475, 6.002, 21.763], [6.584, 9.465, 18.132], [9.122, 9.543, 17.976], [1.408, 4.455, 20.042], [8.333, 0.754, 23.775], [4.227, 9.503, 23.349], [6.89, 0.753, 22.249], [7.693, 4.268, 16.319], [10.419, 9.496, 19.636], [7.81, 7.772, 18.323], [6.567, 0.738, 20.076], [2.75, 2.503, 21.962], [2.754, 6.002, 21.96], [5.188, 2.481, 19.609], [5.523, 0.754, 23.722], [1.64, 0.752, 22.245], [2.633, 7.8, 18.528], [3.7, 6.1, 18.071], [8.002, 9.503, 21.967], [1.642, 7.752, 22.246], [1.172, 9.445, 17.994], [8.333, 7.75, 23.774], [0.274, 7.754, 23.719], [6.889, 4.252, 22.246], [9.184, 5.735, 18.017], [7.81, 0.779, 18.287], [10.346, 2.481, 19.695], [1.274, 2.567, 18.348], [6.337, 4.17, 15.265], [10.266, 10.374, 16.205], [7.656, 6.925, 14.793], [1.11, 6.528, 14.401], [4.588, 4.228, 15.464], [6.555, 2.901, 14.068], [3.704, 9.485, 18.092], [6.279, 3.712, 11.899], [9.304, 4.243, 19.983], [8.202, 0.747, 16.213], [3.645, 2.5, 17.652], [9.141, 6.026, 14.217], [7.427, 0.834, 14.195], [2.541, 7.947, 11.898], [3.418, 5.925, 14.44], [2.915, 2.625, 15.458], [4.035, 0.833, 19.712], [7.039, 8.38, 14.062], [10.441, 5.545, 16.231], [1.857, 4.338, 16.195]]}, "structure_after_r2SCAN": {"cell_angstrom": [10.5, 10.5, 29.0], "elements": "Si O Si O O Si Si O Si O O O O Si O Si O O O O Si O Si O O Si Si Si O O O O Si O O Si O O O Si O O O Si O Si O O O O O O O Si Si O O O O O O O Si Si Si O Si O O Si O O O Hf O O O Hf Hf O Hf O O O O O O O O O O Hf O O O Hf O O O Hf O O O O O Hf O O O Hf O Hf O Hf Hf O Hf O O O O O Hf Hf O Hf Hf O O O Hf O Hf Hf O O Hf O O O Hf O Hf Hf O Ge Dy Ge O O O O Dy O O O O Dy O Dy Dy O O Dy O", "tags": "000011000110111111111010000111101010110101001101010011001110000000001100122111212212122122211111112122112221221221221211122211112212211221222111111111111111111111111", "positions_angstrom": [[4.75, 7.036, 8.572], [2.42, 5.132, 5.826], [0.911, 1.338, 6.091], [9.968, 1.146, 5.322], [8.441, 10.174, 11.726], [7.178, 5.512, 9.209], [4.015, 5.354, 6.204], [6.361, 6.863, 8.782], [9.177, 10.267, 5.755], [10.12, 7.439, 9.628], [4.328, 2.552, 11.404], [8.077, 5.046, 7.924], [2.506, 3.499, 13.107], [3.57, 1.274, 10.548], [6.24, 4.42, 9.89], [10.372, 6.752, 13.271], [3.997, 5.857, 12.374], [10.504, 6.002, 11.86], [4.406, 0.992, 9.217], [1.697, 9.045, 9.507], [1.612, 4.864, 9.212], [4.184, 5.686, 7.812], [1.998, 9.341, 11.083], [8.884, 2.545, 8.036], [4.571, 6.675, 5.415], [6.017, 2.934, 6.178], [1.333, 4.062, 6.419], [8.192, 0.998, 10.758], [9.86, 8.244, 13.018], [4.565, 7.631, 14.596], [3.256, 10.354, 11.23], [9.097, 10.41, 7.395], [2.764, 3.334, 11.547], [2.568, 8.235, 5.435], [2.142, 2.07, 10.661], [8.727, 3.839, 7.063], [0.694, 10.026, 11.741], [6.941, 0.924, 9.734], [7.56, 3.459, 5.974], [9.823, 6.029, 10.39], [10.188, 4.301, 6.426], [6.558, 5.317, 13.744], [1.618, 2.688, 5.585], [0.97, 7.788, 8.787], [1.828, 6.418, 8.801], [9.827, 9.78, 12.547], [4.386, 8.223, 7.511], [7.807, 2.17, 11.801], [6.209, 0.022, 7.43], [9.556, 0.963, 9.868], [0.701, 8.116, 7.253], [10.209, 9.089, 5.234], [2.54, 4.554, 10.501], [3.887, 7.252, 11.588], [6.171, 10.5, 5.8], [0.667, 1.459, 7.69], [8.229, 5.852, 10.453], [4.926, 8.367, 12.088], [4.072, 7.202, 9.99], [5.818, 1.536, 5.339], [7.659, 10.104, 5.225], [1.819, 3.884, 7.941], [4.148, 8.184, 5.889], [5.887, 1.155, 8.54], [1.2, 8.951, 5.949], [4.926, 4.071, 5.786], [9.696, 1.158, 8.281], [5.078, 9.391, 5.299], [0.034, 4.782, 9.63], [5.436, 8.592, 13.621], [1.77, 10.483, 5.96], [5.759, 2.565, 7.749], [3.773, 7.801, 19.579], [3.895, 2.549, 22.968], [-0.105, 9.553, 21.38], [6.376, 6.037, 17.86], [3.805, 4.269, 19.367], [4.927, 9.582, 19.246], [6.561, 7.799, 21.865], [7.746, 7.438, 15.938], [3.898, 6.048, 22.967], [2.752, 0.8, 23.39], [9.001, 0.748, 19.433], [5.194, 7.798, 23.338], [0.976, 6.156, 17.626], [-0.103, 6.051, 21.38], [5.146, 9.552, 21.382], [8.997, 7.743, 19.348], [-0.058, 4.299, 23.335], [7.671, 2.549, 21.576], [7.674, 6.05, 21.575], [2.323, 4.313, 17.997], [6.278, 7.828, 19.683], [5.555, 10.152, 13.963], [6.281, 4.256, 19.722], [4.935, 6.056, 19.244], [9.679, 0.169, 13.868], [1.041, 0.701, 19.671], [8.002, 4.3, 23.388], [10.159, 6.016, 19.284], [5.143, 2.55, 21.381], [2.753, 7.8, 23.389], [8.822, 2.583, 17.752], [1.047, 7.804, 19.709], [-0.108, 2.548, 21.377], [9.147, 2.548, 22.964], [2.751, 4.3, 23.392], [1.68, 0.972, 15.926], [5.193, 4.298, 23.337], [9.15, 9.548, 22.968], [6.27, 2.539, 17.709], [9.146, 6.048, 22.965], [-0.055, 0.8, 23.337], [7.588, 4.248, 18.094], [1.31, 4.3, 21.864], [2.423, 9.55, 21.578], [2.273, 0.791, 17.981], [5.146, 6.049, 21.38], [6.317, 9.55, 17.761], [8.864, 9.558, 17.578], [1.099, 4.447, 19.678], [8.004, 0.801, 23.392], [3.897, 9.55, 22.966], [6.56, 0.8, 21.866], [7.643, 4.303, 15.952], [10.123, 9.512, 19.26], [7.505, 7.839, 17.918], [6.28, 0.812, 19.684], [2.42, 2.55, 21.579], [2.424, 6.048, 21.578], [4.923, 2.531, 19.207], [5.193, 0.801, 23.339], [1.31, 0.799, 21.863], [2.382, 7.83, 18.164], [3.483, 6.148, 17.656], [7.672, 9.55, 21.584], [1.312, 7.799, 21.864], [0.924, 9.502, 17.645], [8.003, 7.797, 23.391], [-0.056, 7.801, 23.336], [6.559, 4.299, 21.864], [8.99, 5.754, 17.608], [7.558, 0.832, 17.92], [10.107, 2.534, 19.313], [1.027, 2.612, 17.934], [6.231, 4.026, 15.024], [10.139, 10.574, 15.988], [7.488, 6.71, 14.416], [1.058, 6.53, 14.337], [4.547, 4.28, 15.359], [6.189, 2.657, 13.94], [3.452, 9.518, 17.736], [6.248, 3.785, 11.892], [9.015, 4.298, 19.626], [8.049, 0.858, 15.898], [3.487, 2.524, 17.442], [9.127, 6.019, 14.08], [7.342, 0.787, 13.908], [2.378, 7.937, 11.81], [3.3, 5.897, 14.454], [2.934, 2.58, 15.201], [3.767, 0.856, 19.411], [7.021, 8.062, 13.45], [10.31, 5.28, 15.94], [1.827, 4.3, 15.87]]}, "notes_on_the_results": {"known_limit": "Where our DFT code holds a lanthanide's 4f shell in the core, it uses pslibrary's PAW files with an added f projector. That projector was set by agreement with VASP, so a repeat in VASP isn't wholly independent. "}, "run_times": ["melt and quench of 2 cells with the learned potential PET-MAD, 64 runs (165 atoms): 2,456 to 5,057 s each on 4 vCPUs (AMD EPYC, Intel Xeon).", "r²SCAN relaxation in our DFT code, 128 runs (165 atoms): 150 to 1,393 s each on 16 vCPUs (AMD EPYC, Intel Xeon).", "HSE06 single point in our DFT code, 3 runs (165 atoms): 461 to 1,679 s each on 16 vCPUs (AMD EPYC, Intel Xeon)."]}